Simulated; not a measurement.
{"formula": "Y2NiGe4", "space_group": "Amm2", "property": "optical response and colour of a metal", "method": {"name": "r²SCAN", "program": "dft", "known_error": "In our tests on 21 metals, its reflectance near 633 nm missed the measured one by 4 percentage points in the median, but by 19 to 28 in copper, TiN and AuAl₂, and in an earlier test by 38 in VN."}, "notes": ["The spectrum is that of independent particles, without local fields or spin–orbit coupling. The free electrons' damping isn't calculated, but taken as 0.1 eV. The transitions between bands are smeared by 0.1 eV, and their lifetimes, which would smooth peaks and dips, are left out.", "A reflectance is a flat surface's at normal incidence, and the colour is that of its mirror reflection in daylight. They and ε are means over polarisations. The film is free-standing and has that mean ε, and the sunlight is AM1.5G. The sphere is far smaller than the wavelength, and a value for a range is a mean over photon energy.", "The lowest plasmon is taken as the first energy at which ε₁ rises through zero with an ε₂ under 2, or under 5 if that zero is sharp. The strongest peak of energy loss can lie far higher. Over 8 eV ε₁ often grazes zero, so the plasmon can be many eV wide, and another zero could have counted. Its energy hasn't been tested against measurement."], "structure": {"cell": {"a": 4.022, "b": 4.078, "c": 16.454}, "sites": [["Y", "2a", 0, 0, 0], ["Y", "2b", 0.5, 0, 0.2135], ["Ni", "2a", 0, 0, 0.7939], ["Ge", "2a", 0, 0, 0.366], ["Ge", "2a", 0, 0, 0.6537], ["Ge", "2b", 0.5, 0, 0.56], ["Ge", "2b", 0.5, 0, 0.8649]], "relaxed_in": "r²SCAN", "starting_structure": "a guess, made by putting other elements into another crystal's structure, and relaxing or resizing it with learned potentials"}, "values": {"unscreened_plasma_energy_of_free_electrons_eV": 4.26, "least_unscreened_plasma_energy_over_polarisations_eV": 2.95, "polarisation_of_plasmon_and_onset": "along a", "lowest_plasmon_eV": 15.93, "interband_onset_eV": null, "reflectance_percent": {"450 nm": 48, "550 nm": 51, "633 nm": 50, "650 nm": 50}, "permittivity_at_633_nm": {"ε1": 5.3, "ε2": 20}, "interband_ε2": {"0.5 eV": 44, "0.75 eV": 29, "1 eV": 23, "1.25 eV": 19, "1.5 eV": 19, "2 eV": 20, "3 eV": 15, "5 eV": 9.9}, "colour_CIELAB": {"L*": 77, "a*": -2, "b*": 2, "C*": 3}, "sunlight_absorbed_by_an_opaque_piece_percent": 46, "daylight_through_a_10_nm_film_percent": 23, "width_of_hyperbolic_range_eV": 0.0, "absorption_of_a_small_sphere_in_water_um2_per_um3": {"400 to 700 nm": 14, "700 to 1350 nm": 6.3}, "mean_interband_ε2_from_800_to_2500_nm": 26}, "ground_state": {"method": "r²SCAN", "program": "dft", "energy_above_hull_meV_per_atom": 0, "magnetic_order": "none"}, "notes_on_the_results": {"notes": ["The free electrons' plasma energy is 4.26 eV (4.9 along a, 4.6 along b and 2.9 along c). The plasmon is given for light polarised along a, where the crystal conducts best. That polarisation's ε₁ first rises through zero at 1.00 eV, but with an ε₂ of 22 that is too damped to count as a plasmon. The lowest zero that is sharp, or has little loss, is the plasmon at 15.93 eV.", "Up to 8 eV, the mean ε₂ of the transitions between bands has a local peak of 44 at 0.5 eV. For light polarised along a, the ε₂ of the transitions between bands is already over 1 at 0.3 eV, the lowest energy that is looked at, so no onset is given. A clear window, in which it stays under 1 just above the plasmon, is looked for only where the plasmon lies under 5 eV.", "At 633 nm, depending on the polarisation, it reflects 54% along a, 49% along b and 48% along c, a contrast of 6 points.", "The absorption of a small sphere of it in water has no strong, clear peak between 0.5 and 5 eV, but rises to 52 μm² per μm³ by 5 eV. The sphere's plasmon needs ε₁ near −3.5 and a small ε₂.", "From 3.38 eV to 4.02 eV, ε₁ is negative for one polarisation and positive for another, and that is the widest of several such stretches. But to count as hyperbolic it has to be larger in size than ε₂ in both, and no such range is 0.05 eV wide. Within that stretch it comes nearest at 3.60 eV, where ε is −2.4 + 16i along a, 1.2 + 12i along b and −0.53 + 12i along c."]}, "run_times": {"this_property": ["r²SCAN single point with independent-particle optics (7 atoms, 448 k-points, 224-point k-mesh for the optics, 104 bands, k·p interpolation between the k-points): 81 s on 4 vCPUs (AMD EPYC)."]}}